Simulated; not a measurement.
{"formula": "NaSc(BH4)4", "space_group": "Cmcm", "property": "large polarons", "method": {"name": "r²SCAN, by Fröhlich's model and Feynman's solution of it, from the band masses, the Born charges and the vibrations at Γ", "program": "dft", "known_error": "In our tests on six simple semiconductors and halides, the electrons' coupling lay within 20% of the value that follows from measurements in five (listed by Devreese, arXiv:cond-mat/0004497) and was half of it in CuCl (whose measured phonon we took from memory), and holes, edges of d or f bands and compounds of Pb, Bi or Po weren't tested."}, "notes": ["Masses are in electron masses, at the polar phonons' energy from each band edge, and α is the Fröhlich coupling. The model leaves out short-range forces, which can trap a carrier whatever its α.", "Here k is in the reciprocal vectors of the cell that is given.", "The remaining notes are on the crystal's structure and ground state.", "The gap in r²SCAN is typically 20 to 30% too narrow, by our tests."], "caution": "Some of these results are doubtful; see the notes after them.", "values": {"electron_frohlich_coupling": null, "electron_polaron_binding_meV": null, "electron_polaron_mass_m_e": null, "hole_frohlich_coupling": null, "hole_polaron_binding_meV": null, "hole_polaron_mass_m_e": null, "mean_longitudinal_polar_phonon_meV": null}, "structure": {"cell": {"a": 8.065, "b": 11.863, "c": 8.91}, "sites": [["Na", "4a", 0, 0, 0], ["Sc", "4c", 0, 0.35, 0.25], ["B", "8f", 0, 0.2386, 0.0387], ["B", "8g", 0.2347, 0.4632, 0.25], ["H", "8f", 0, 0.1835, 0.5737], ["H", "8f", 0, 0.3395, 0.0078], ["H", "8g", 0.1411, 0.019, 0.25], ["H", "8g", 0.2345, 0.8618, 0.25], ["H", "16h", 0.1226, 0.2217, 0.1182], ["H", "16h", 0.1486, 0.4826, 0.1394]], "relaxed_in": "r²SCAN", "starting_structure": "a calculated one from the Materials Project"}, "ground_state": {"method": "r²SCAN", "program": "dft", "energy_above_hull_meV_per_atom": 0, "magnetic_order": "none"}, "notes_on_the_results": {"notes": ["A vibration at Γ is imaginary, at 155i cm⁻¹, so the crystal would distort. That vibration's kinetic energy is 96% H.", "ε∞ is 2.50. What follows is for the undistorted crystal, and leaves out any vibration that stays imaginary with the long wave's own field. By the others, 1/ε∞ − 1/ε₀, as a mean over directions, is 0.279. The longitudinal polar modes that screen most lie between 8 and 62 meV. One mean stands for them only roughly. Of all this, only ε∞ counts as a value.", "Electrons, at a point near k = (0, 1, 0.37): the conductivity mass is 1.7, and α uses ⟨√m⟩² = 1.7. Summed over the polar modes, α is 9.87, and with a mean phonon of 22 meV the length √(ħ/2mω) is 10.0 Å. The polaron is bound by 296 meV, and its mass is 200. The polaron's binding and mass are unsure, since so strongly coupled a carrier may well trap itself and hop, which a large polaron's model doesn't describe. Another valley at Γ, 0.14 eV further from the gap, is left out. None of these numbers for the electrons counts as a value, since the crystal would distort.", "Holes, at the zone-boundary point k = (0, 1, 0): the conductivity mass is 2.5, and α uses ⟨√m⟩² = 2.5. Summed over the polar modes, α is 12.02, and with a mean phonon of 22 meV the length √(ħ/2mω) is 8.2 Å. The polaron is bound by 407 meV, and its mass is 770. The polaron's binding and mass are unsure, since so strongly coupled a carrier may well trap itself and hop, which a large polaron's model doesn't describe. None of these numbers for the holes counts as a value, since the crystal would distort."]}, "run_times": {"this_property": ["r²SCAN DFPT Γ-point phonons, permittivity and Born charges with their ground state (44 atoms, 36 k-points, further k-points of its own for the field's response): 46 s on 16 vCPUs (AMD EPYC).", "r²SCAN single point with band energies, 8 runs (44 atoms, 36 k-points): from 4 s (bands at 4 k-points) to 11 s (bands at 105 k-points) on 16 vCPUs, summing to 56 s.", "Together these used 27 vCPU-minutes."]}}